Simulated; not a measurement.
{"formula": "CaGa2GeO6", "space_group": "C2/c", "property": "elastic stiffness", "method": {"name": "r²SCAN, from the stresses under small strains with the atoms relaxed, at 0 K", "program": "dft", "known_error": "In our tests of r²SCAN on semiconductors and insulators without moments, the bulk modulus was typically 6% from the measured one (167 crystals), and the shear modulus 4%, mostly too high (57)."}, "notes": ["The remaining notes are on the crystal's structure and ground state.", "The gap in r²SCAN is typically 20 to 30% too narrow, by our tests."], "caution": "Some of these results are doubtful; see the notes after them.", "structure": {"cell": {"a": 8.932, "b": 10.875, "c": 5.921, "beta": 115.54}, "sites": [["Ca", "4e", 0, 0.1043, 0.25], ["Ga", "8f", 0.132, 0.4216, 0.1642], ["Ge", "4e", 0, 0.8087, 0.25], ["O", "8f", 0.0987, 0.2581, 0.0459], ["O", "8f", 0.1221, 0.4402, 0.4727], ["O", "8f", 0.1279, 0.084, 0.6896]], "relaxed_in": "r²SCAN", "starting_structure": "a calculated one from the Alexandria database"}, "values": {"bulk_modulus_GPa": null, "shear_modulus_GPa": null, "young_modulus_GPa": null, "poisson_ratio": null, "elastically_stable": null, "elastic_constants_GPa": null, "density_g_per_cm3": 4.46}, "ground_state": {"method": "r²SCAN", "program": "dft", "energy_above_hull_meV_per_atom": 91, "magnetic_order": "none"}, "notes_on_the_results": {"notes": ["A strain of about 1% moves atoms by up to 0.34 Å, too far for the stresses to be taken as linear in it, so there are no reliable elastic constants. The crystal is very soft along that motion, or unstable. Atoms of the site Ca move furthest, one of them roughly along [101], under the strain ε₅ = +1.5%, ε₆ = −1.5% (x along a and y in the plane of a and b).", "A linear fit to the stresses all the same gives, in GPa, C₁₁ = 209, C₁₂ = 77.4, C₁₃ = 61.1, C₂₂ = 131, C₂₃ = 81.4, C₃₃ = 172, C₄₄ = 25.4, C₅₅ = 49.0, C₆₆ = −15.6, C₁₅ = −42.6, C₂₅ = 5.6, C₃₅ = −5.0, C₄₆ = 52.6 (atoms relaxed under strains of about 1%, x along a and y in the plane of a and b). By those the crystal would be mechanically unstable, but such a fit can't show that it is. These numbers may be far off, and don't count as results."]}, "run_times": {"this_property": ["r²SCAN relaxation in a fixed cell for the elastic constants, 8 runs (20 atoms, 80 k-points): from 13 s (4 steps) to 32 s (7 steps) on 16 vCPUs (AMD EPYC), summing to 3.0 min."]}}